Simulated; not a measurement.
{"formula": "YbMnF7", "space_group": "P2_1", "property": "electric field gradients and quadrupole couplings", "method": {"name": "r²SCAN+U (U = 1.7 eV on Mn)", "program": "dft", "known_error": "In our tests on 74 crystals, none a known magnet or with a U, 83 quadrupole couplings lay typically 10% from the measured ones, but small ones can be far off, and in four salts with nearly degenerate d orbitals Fe's Mössbauer splittings were mostly 1.6 to 3 times too large."}, "notes": ["The gradients are for atoms at rest. Vzz is the tensor's principal value of largest size. A coupling is the size of eQVzz/h, for the isotope's tabulated quadrupole moment Q (Stone, IAEA, INDC(NDS)-0833, 2021). A site's number counts its element's sites in the structure's order.", "Spin–orbit coupling is left out, which can move the gradients at and beside Yb. In our tests it moved some heavy elements' by next to nothing, and Bi's in Bi₂Se₃ by over half.", "The gradients are those of the magnetic state, whose order, uneven filling of the orbitals or slight distortion can give a site a gradient or an asymmetry that the structure's symmetry forbids. Where it makes a site's atoms differ, the largest is given. An NQR line leaves out the hyperfine field of that order, which would split it.", "The remaining notes are on the crystal's structure and ground state.", "r²SCAN binds trivalent Yb too weakly, by about 0.6 eV for each Yb atom beyond its usual error, and divalent YbCl₂ by 0.4, in our tests against measurement. It also puts Yb's filled 4f levels too high, which narrows the gap of a compound of divalent Yb or closes it.", "Beside the open 4f shell of trivalent Ce, Eu or Yb, the gap in r²SCAN+U usually opens at the 4f levels, and was 4 to 8 times too narrow in our tests on five oxides.", "With spin–orbit coupling a gap in r²SCAN+U is usually too narrow, so it needn't be nearer the real one than the gap without.", "r²SCAN+U can choose the wrong magnetic order, or give one to a crystal that really has none."], "caution": "The crystal's structure or ground state is in some doubt; see the notes after the results.", "structure": {"cell": {"a": 5.696, "b": 5.347, "c": 7.865, "beta": 103.94}, "sites": [["Yb", "2a", 0.1541, 0, 0.1933], ["Mn", "2a", 0.3167, 0.9856, 0.7244], ["F", "2a", 0.0704, 0.3175, 0.0241], ["F", "2a", 0.1188, 0.2543, 0.708], ["F", "2a", 0.0593, 0.7774, 0.6893], ["F", "2a", 0.2842, 0.9932, 0.4892], ["F", "2a", 0.3617, 0.9676, 0.9572], ["F", "2a", 0.4951, 0.2113, 0.2683], ["F", "2a", 0.4148, 0.6826, 0.2482]], "relaxed_in": "r²SCAN+U (U = 1.7 eV on Mn)", "starting_structure": "a guess, made by putting other elements into another crystal's structure, and relaxing or resizing it with learned potentials"}, "values": {"sites": {"Yb": {"Vzz_1e21_V_per_m2": null}, "Mn": {"Vzz_1e21_V_per_m2": -1.83, "asymmetry": 0.56, "Vzz_axis": "towards a neighbouring F", "isotope": "55Mn", "quadrupole_coupling_size_MHz": 14.6, "highest_NQR_line_MHz": 4.15}, "F1": {"Vzz_1e21_V_per_m2": 6.85, "asymmetry": 0.61}, "F2": {"Vzz_1e21_V_per_m2": 15.5, "asymmetry": 0.09}, "F3": {"Vzz_1e21_V_per_m2": 15.6, "asymmetry": 0.15}, "F4": {"Vzz_1e21_V_per_m2": 15.7, "asymmetry": 0.01}, "F5": {"Vzz_1e21_V_per_m2": 16.1, "asymmetry": 0.09}, "F6": {"Vzz_1e21_V_per_m2": 15.4, "asymmetry": 0.11}, "F7": {"Vzz_1e21_V_per_m2": 15.3, "asymmetry": 0.09}}}, "ground_state": {"method": "r²SCAN+U", "program": "dft", "energy_above_hull_meV_per_atom": 0, "magnetic_order": "ferrimagnetic", "kind_of_order_is_decided_in_this_method": false}, "notes_on_the_results": {"notes": ["In 10²¹ V/m², Vzz comes out as +9.42 (asymmetry 0.56) at Yb. That isn't given as a value, since the f shell may be partly filled, and this calculation can't be relied on for which of its orbitals are filled.", "By Löwdin's projections, Mn's d orbitals hold 4.73 electrons, and dxy + dx²−y² − (dxz + dyz)/2 − dz² is −0.03, with z along the axis of Vzz. These counts move charge from anions to cations, so they compare only between sites with like neighbours, and to about 0.03 electron. A positive imbalance makes Vzz more positive, but uneven p orbitals, which aren't counted, often outweigh it.", "The remaining notes are on the crystal's structure and ground state.", "The crystal's relaxation moved far from the starting structure.", "The magnetic order is undecided, since the lowest states are too close to rank with confidence.", "The gap depends on the order: in r²SCAN+U and on the same k-points, another state, with opposed spins and no net moment, has a gap that is 0.10 eV wider."]}, "run_times": {"this_property": ["r²SCAN+U single point with electric field gradients (18 atoms, 192 k-points, spin-polarised): 2.2 min on 16 vCPUs (AMD EPYC).", "r²SCAN+U single point (18 atoms, 192 k-points, spin-polarised): 4.4 min on 16 vCPUs (AMD EPYC).", "Together these used 1.8 vCPU-hours."]}}